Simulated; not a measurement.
{"formula": "SrB2O4", "space_group": "Pbcn", "property": "point defect", "of": {"defect": "F on O's site", "site": ["O", "8d", 0.091, 0.2364, 0.5944]}, "method": {"name": "HSE06 supercell at one k-point, with the atoms held where r²SCAN left them after a search in PBEsol, and corrected for its size", "program": "VASP 6.6.1, with our DFT code for the band gap and the permittivities, and pydefect 0.10.1 for the correction"}, "notes": ["Charges from +1 to −1 were calculated, in a supercell of 112 atoms whose images lie 10.9 Å apart. There, at one mean-value k-point, away from Γ, VASP relaxed twelve defect structures with PBEsol, and then, with r²SCAN, the best at each charge that the defect held. A relaxation stops, often at its first step in the second functional, once it is predicted to gain under 4 meV more in the first or 8 meV in the second, and that gain is counted. One that runs out of steps may have up to 50 meV left. The size correction (after Kumagai and Oba) uses a static permittivity of 5.4 to 7.4 by axis. Of two sites it is on the one that is lowest at a charge of +1, by 1.37 eV in PBEsol. Its other charges were started only there, and on another site its levels may differ.", "Only the nearest neighbours are listed, so longer bonds may be left out.", "The remaining notes are on the crystal's structure and ground state.", "A real form can lie above another if it is made at high pressure or temperature. DFT can also misrank two forms, as r²SCAN puts rutile above anatase, and hcp Co above bcc.", "The gap in r²SCAN is typically 20 to 30% too narrow, by our tests."], "caution": "Some of these results are doubtful; see the notes after them.", "structure": {"cell": {"a": 12.033, "b": 4.343, "c": 6.583}, "sites": [["Sr", "4c", 0, 0.2382, 0.25], ["B", "8d", 0.1943, 0.3305, 0.6262], ["O", "8d", 0.091, 0.2364, 0.5944], ["O", "8d", 0.2112, 0.3503, 0.1471]], "relaxed_in": "r²SCAN", "starting_structure": "a measured one from the Crystallography Open Database"}, "values": {"host_band_gap_eV": 6.83, "stable_charges": [1, -1], "transition_levels": [{"charges": "+1/-1", "above_valence_band_eV": 4.9, "below_conduction_band_eV": 1.93}]}, "ground_state": {"method": "r²SCAN", "program": "our DFT code", "energy_above_hull_meV_per_atom": 7, "magnetic_order": "none"}, "notes_on_the_results": {"notes": ["VASP then ran HSE06 on three of the defect's structures and on the perfect cell, with the atoms held. Those are the states that were stable in r²SCAN or might become so, and the hybrid hasn't tested any other charge. The valence-band top is the perfect cell's highest level, moved by r²SCAN's step from its k-point to the true top, and the gap of 6.8 eV is HSE06's by our DFT code.", "As the Fermi level rises through the gap, the defect's charge goes from +1 to −1. (+1/−1) lies 4.90 eV above the valence-band top and 1.93 eV below the conduction-band bottom. It takes more than one electron at once (negative U), and there the charge 0 lies 0.41 eV higher.", "Counting from the valence-band top, the study from r²SCAN's energies, in the same gap, has (+1/−1) at 4.83 eV.", "At a charge of +1, it has 1 B at 1.39 Å, where O had 1 B at 1.33 Å. At a charge of −1, it has 3 Sr at 2.37 to 2.47 Å, 1 B at 2.78 Å and 2 O at 2.79 to 2.87 Å, where O had 1 B at 1.33 Å, 1 O at 2.33 Å and 2 Sr at 2.52 to 2.55 Å, and lies 0.4 Å off the site, and one B atom has moved 1.4 Å away from the defect's site.", "HSE06 often makes so wide a gap too narrow, by a few tenths of an eV or, in the widest, by over 2 eV, so levels may lie further from one edge or both than is given, and one just inside the true gap may be missed.", "The remaining notes are on the crystal's structure and ground state.", "The crystal lies 7 meV per atom above another structure of this formula, one built by analogy with a form of SrB₂S₄, in space group P2_1/c."], "on_the_method": {"known_error": "Twenty donors' levels were 0.13 eV from measured ones on average, but the eight deeper than 0.1 eV were 0.3 off and the worst 1.2."}}, "run_times": {"this_property": ["Our DFT code, r²SCAN single point (28 atoms, 24 k-points): 12 s on 4 vCPUs (Intel Xeon 6975P-C).", "Our DFT code, HSE06 single point with band energies (28 atoms, 30 k-points, bands at 1 k-point): 88 s on 16 vCPUs (AMD EPYC).", "Our DFT code, r²SCAN single point with band energies (28 atoms, 64 k-points, bands at 4 k-points): 18 s on 4 vCPUs (AMD EPYC).", "Our DFT code, r²SCAN DFPT Γ-point phonons, permittivity and Born charges with their ground state (28 atoms, 24 k-points, further k-points of its own for the field's response): 5 s on one H100 GPU.", "pydefect, finite-size charge corrections, 14 runs: 2 to 4 s each on 4 vCPUs (AMD EPYC), summing to 36 s.", "Its runs, timed or not, include those on the perfect crystal, and the semilocal search for the defect's structures."]}}